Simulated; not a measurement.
{"formula": "ZnIn2TeSe3", "space_group": "P1", "property": "point defect", "of": {"defect": "Sn on In's site", "site": ["In", "1a", 0.2588, 0.7745, 0.5139]}, "method": {"name": "r²SCAN+rVV10 supercell at one k-point, searched from several starting structures in PBEsol, corrected for its size, and set against HSE06's band edges", "program": "VASP 6.6.1, with our DFT code for the band edges and the permittivity, and pydefect 0.10.1 for the correction"}, "notes": ["Charges from +1 to −1 were calculated, in a supercell of 49 atoms whose images lie 11.0 Å apart. There, at one mean-value k-point, away from Γ, VASP relaxed twelve defect structures with PBEsol, and then, with r²SCAN+rVV10, the best at each charge that the defect held. A relaxation stops, often at its first step in the second functional, once it is predicted to gain under 4 meV more in the first or 8 meV in the second, and that gain is counted. One that runs out of steps may have up to 50 meV left. The size correction (after Kumagai and Oba) uses a static permittivity of 10.3 to 11.1 by axis. Of two sites it is on the one that is lowest at a charge of +1, by 0.03 eV in PBEsol. Its other charges were started only there, and on another site its levels may differ.", "Only the nearest neighbours are listed, so longer bonds may be left out.", "The remaining notes are on the crystal's structure and ground state.", "The gap in r²SCAN+rVV10 is typically 20 to 30% too narrow, by our tests."], "caution": "Some of these results are doubtful; see the notes after them.", "structure": {"cell": {"a": 5.817, "b": 5.836, "c": 7.105, "alpha": 113.3, "beta": 113.18, "gamma": 90.82}, "sites": [["Zn", "1a", 0, 0, 0], ["In", "1a", 0.2588, 0.7745, 0.5139], ["In", "1a", 0.4881, 0.5154, 0.0026], ["Te", "1a", 0.8619, 0.3536, 0.2822], ["Se", "1a", 0.0892, 0.1414, 0.7466], ["Se", "1a", 0.385, 0.9214, 0.26], ["Se", "1a", 0.6464, 0.6243, 0.7455]], "relaxed_in": "r²SCAN+rVV10", "starting_structure": "a calculated one from the Open Quantum Materials Database"}, "values": {"host_band_gap_eV": 1.66, "stable_charges": null, "transition_levels": [{"charges": "+1/0", "above_valence_band_eV": null, "below_conduction_band_eV": null}, {"charges": "0/-1", "above_valence_band_eV": null, "below_conduction_band_eV": null}], "formation_energy_with_fermi_level_at_valence_band_top_eV": {"+1": -0.29, "0": null, "-1": 2.26}, "formation_energy_with_fermi_level_in_mid_gap_eV": null, "growth_for_these_energies": {"favours_the_defect": "most", "chemical_potentials_from_elements_at_0_K_eV": {"Sn": -0.58, "In": -1.05}, "in_equilibrium_with": ["the phases into which the crystal would decompose, in its place", "solid ZnIn₂Se₄ from the Materials Project", "solid ZnIn₂Te₄ from the Materials Project", "solid In₂Te₅ from the Materials Project", "solid ZnSe from the Materials Project", "solid Sn₃Te₄ from Alexandria"]}, "unpaired_electrons": {"+1": 0, "0": 1, "-1": 0}}, "ground_state": {"method": "r²SCAN+rVV10", "program": "our DFT code", "energy_above_hull_meV_per_atom": 9, "magnetic_order": "none"}, "notes_on_the_results": {"notes": ["Aligned by the mean electrostatic potential, HSE06's valence-band top lies 0.23 eV below r²SCAN+rVV10's, and its conduction-band bottom 0.20 eV above r²SCAN+rVV10's, whose gap is 1.23 eV with the supercell's settings. These values leave out spin–orbit coupling, which narrows the ground state's gap by 0.10 eV. Unless it is said below, a deep level stays put while those edges move, so its depth changes by that edge's shift.", "The charges' crossing (+1/−1) lies 1.27 eV above the valence-band top.", "At a charge of +1, it has 3 Se at 2.57 Å and 1 Te at 2.76 Å, where In had 3 Se at 2.61 Å and 1 Te at 2.78 Å. At a charge of −1, it has 3 Se at 2.79 to 2.95 Å and 1 Te at 3.00 Å, where In had 3 Se at 2.61 Å and 1 Te at 2.78 Å, and lies 0.6 Å off the site. At a charge of 0 the defect has the localised electron. 26% of its orbital is on one Sn, with 48% in all on three Se and 9% on one Te nearby. The Sn's 3 bonds to Se, of 2.57 Å, lengthen by between 0.14 and 0.17 Å, and its bond to Te, of 2.76 Å, lengthens by 0.10 Å.", "These energies put the crystal 9 meV per atom above its competing phases of other formulas, which is within the functional's error, so it is taken as level with them, which narrows the chemical potentials' range or fixes them.", "The following capture's numbers are only for information, and aren't settled, since the energy of one of its two charges isn't. At a charge of 0 the defect can capture a hole from the valence-band top, which frees 1.14 eV. The atoms then move, by 4.8 amu^½ Å in mass-weighted distance, and give 0.50 eV to phonons, so the emission peaks at 0.64 eV. Of that relaxation, 0.06 eV is the correction for the cell's size, mostly for the ions' polarisation beyond it. The motion and its forces are only those within the cell. By the forces that set off that motion, the phonons' mean energy is 17 meV, and so the Huang–Rhys factor is 30. That makes the band 0.22 eV wide at half its height in the cold, and 0.38 eV at 300 K. The two states' parabolas cross 0.20 eV up, which is the classical barrier to capture without light. Any error in HSE06's gap passes into these energies.", "At a charge of 0 the electron is loosely trapped. In our tests such ones came out up to 1.1 eV deeper than in HSE06, so that charge's energy and levels aren't settled. That charge may be the lowest in mid-gap, so the energy there isn't settled.", "These numbers aren't settled, and are only for information. The charges that came out stable are +1, 0 and −1. With the Fermi level at the valence-band top, the formation energy came out at 0.85 eV at a charge of 0. A localised carrier's energy is from an orbital of the distorted cell without it, and moves with its band edge from r²SCAN to HSE06. Counted from the valence-band top, the runs put the level (+1/0) at 1.14 eV and the level (0/−1) at 1.41 eV. In mid-gap the formation energy came out at 0.54 eV.", "With the Fermi level less than 0.29 eV above the valence-band top its energy is below zero, so it would form until it had pushed the Fermi level back."], "on_the_method": {"known_error": "Twenty donors' levels were 0.15 eV from measured ones on average, but the seven deeper than 0.1 eV were 0.4 off and the worst 1.4; formation energies were 0.5 eV off for Schottky and Frenkel pairs, nearly all in halides, and a like calculation of neutral oxygen vacancies was 0.8 eV off."}}, "run_times": {"this_property": ["Our DFT code, r²SCAN single point (7 atoms, 4×4×4 k-mesh): 17 s on 4 vCPUs (AMD EPYC).", "Our DFT code, r²SCAN single point (7 atoms, 240 k-points): 18 s on 16 vCPUs (AMD EPYC).", "Our DFT code, r²SCAN single point with band energies (7 atoms, 4×4×4 k-mesh, bands at 196 k-points): 18 s on 16 vCPUs (AMD EPYC).", "Our DFT code, r²SCAN single point with band energies (7 atoms, 4×4×4 k-mesh, bands at 7 k-points): 17 s on 4 vCPUs (AMD EPYC).", "Our DFT code, HSE06 single point with band energies (7 atoms, 100 k-points, bands at 2 k-points): 4.0 min on 16 vCPUs (AMD EPYC).", "Our DFT code, r²SCAN single point with band energies (7 atoms, 100 k-points, bands at 4 k-points): 18 s on 4 vCPUs (AMD EPYC).", "Our DFT code, r²SCAN DFPT Γ-point phonons, permittivity and Born charges with their ground state (7 atoms, 150 k-points, 648-point k-mesh for the density and further k-points of its own for the field's response): 4.7 min on 16 vCPUs (AMD EPYC).", "pydefect, finite-size charge corrections, 17 runs: 2 to 3 s each on 4 vCPUs, summing to 42 s.", "Its runs, timed or not, include those on the perfect crystal, and any on an element, but not those behind its hull of competing phases."]}}